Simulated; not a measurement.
{"formula": "Sr5CaAg6", "space_group": "Immm", "property": "optical response and colour of a metal", "method": {"name": "r²SCAN", "program": "dft", "known_error": "In our tests on 21 metals, its reflectance near 633 nm missed the measured one by 4 percentage points in the median, but by 19 to 28 in copper, TiN and AuAl₂, and in an earlier test by 38 in VN."}, "notes": ["The spectrum is that of independent particles, without local fields or spin–orbit coupling. The free electrons' damping isn't calculated, but taken as 0.1 eV. The transitions between bands are smeared by 0.1 eV, and their lifetimes, which would smooth peaks and dips, are left out.", "A reflectance is a flat surface's at normal incidence, and the colour is that of its mirror reflection in daylight. They and ε are means over polarisations. The film is free-standing and has that mean ε, and the sunlight is AM1.5G. The sphere is far smaller than the wavelength, and a value for a range is a mean over photon energy. The dip is the lowest clear local minimum from 390 to 750 nm, and its place is only rough.", "r²SCAN puts the filled d bands of Ag too high, so any transitions from them begin too low, in a true metal by some tenths of an eV.", "The lowest plasmon is taken as the first energy at which ε₁ rises through zero with an ε₂ under 2, or under 5 if that zero is sharp. The strongest peak of energy loss can lie far higher."], "structure": {"cell": {"a": 5.479, "b": 7.696, "c": 16.41}, "sites": [["Sr", "2a", 0, 0, 0], ["Sr", "4i", 0, 0, 0.3311], ["Sr", "4j", 0.5, 0, 0.1645], ["Ca", "2d", 0.5, 0, 0.5], ["Ag", "4h", 0, 0.2302, 0.5], ["Ag", "8l", 0, 0.2606, 0.1617]], "relaxed_in": "r²SCAN", "starting_structure": "a calculated one from the Alexandria database"}, "values": {"unscreened_plasma_energy_of_free_electrons_eV": 5.13, "least_unscreened_plasma_energy_over_polarisations_eV": 4.98, "polarisation_of_plasmon_and_onset": "none, as they are those of the mean ε", "lowest_plasmon_eV": 4.23, "interband_onset_eV": null, "width_of_clear_window_above_plasmon_eV": 0.0, "reflectance_percent": {"450 nm": 52, "550 nm": 46, "633 nm": 38, "650 nm": 37}, "permittivity_at_633_nm": {"ε1": 0.45, "ε2": 8.1}, "dip_in_reflectance": {"wavelength_nm": 660, "reflectance_percent": 37}, "interband_ε2": {"0.5 eV": 10, "0.75 eV": 3.5, "1 eV": 3.0, "1.25 eV": 3.0, "1.5 eV": 3.9, "2 eV": 8.3, "3 eV": 5.5, "5 eV": 3.2}, "colour_CIELAB": {"L*": 73, "a*": -5, "b*": -8, "C*": 10}, "sunlight_absorbed_by_an_opaque_piece_percent": 38, "daylight_through_a_10_nm_film_percent": 40, "width_of_hyperbolic_range_eV": 0.0, "absorption_of_a_small_sphere_in_water_um2_per_um3": {"400 to 700 nm": 32, "700 to 1350 nm": 15}, "mean_interband_ε2_from_800_to_2500_nm": 3.8}, "ground_state": {"method": "r²SCAN", "program": "dft", "energy_above_hull_meV_per_atom": 62, "magnetic_order": "none"}, "notes_on_the_results": {"notes": ["The free electrons' plasma energy is 5.13 eV (5.0 along a, 5.2 along b and 5.2 along c). The mean ε₁ first rises through zero at 1.89 eV, but with an ε₂ of 7.4 that is too damped to count as a plasmon. The lowest zero that is sharp, or has little loss, is the plasmon at 4.23 eV. By axis, the lowest plasmons are: 4.22 eV (a zero at 1.91 eV is too damped) along a, 4.23 eV (a zero at 1.87 eV is too damped) along b and 4.22 eV (a zero at 1.88 eV is too damped) along c.", "Up to 8 eV, the mean ε₂ of the transitions between bands has local peaks of 11 at 2.3 eV and 3.8 at 4.7 eV. It is already over 1 at 0.3 eV, the lowest energy that is looked at, so no onset is given. It is over 1 at the plasmon, so no clear window, in which it would stay under 1, opens there.", "At 633 nm, depending on the polarisation, it reflects 36% along a, 39% along b and 37% along c, a contrast of 2 points by the unrounded values.", "Between 0.5 and 5 eV, a small sphere of it in water absorbs with its most prominent peak at 3.73 eV, where its cross-section for each volume is 108 μm² per μm³ and ε is −2.1 + 2.9i for the polarisation that absorbs most. The sphere's plasmon needs ε₁ near −3.5 and a small ε₂.", "From 4.75 eV to 5.21 eV, ε₁ is negative for one polarisation and positive for another, and that is the widest of several such stretches. But to count as hyperbolic it has to be larger in size than ε₂ in both, and no such range is 0.05 eV wide. Within that stretch it comes nearest at 4.79 eV, where ε is 0.12 + 3.7i along a, −0.13 + 3.7i along b and 0.11 + 3.6i along c."]}, "run_times": {"this_property": ["r²SCAN single point with independent-particle optics (12 atoms, 200 k-points, 100-point k-mesh for the optics, 214 bands, k·p interpolation between the k-points): 2.5 min on 4 vCPUs (AMD EPYC)."]}}